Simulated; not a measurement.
{"formula": "C4H12Cl4S2Sn", "space_group": "P2_1/c", "property": "band gap", "method": {"name": "HSE06, without phonons or spin–orbit coupling, but for the values that name the coupling", "program": "dft", "known_error": ""}, "notes": ["The change that spin–orbit coupling makes to the gap is from HSE06 made self-consistent with it."], "structure": {"cell": {"a": 6.435, "b": 12.407, "c": 8.54, "beta": 117.6}, "sites": [["Sn", "2a", 0, 0, 0], ["C", "4e", 0.1184, 0.2288, 0.6204], ["C", "4e", 0.4533, 0.1335, 0.3536], ["H", "4e", -0.0009, 0.2545, 0.6711], ["H", "4e", 0.0197, 0.1997, 0.4854], ["H", "4e", 0.2366, 0.166, 0.7032], ["H", "4e", 0.3291, 0.1101, 0.401], ["H", "4e", 0.4224, 0.5689, 0.125], ["H", "4e", 0.4547, 0.7074, 0.0831], ["S", "4e", 0.2989, 0.1603, 0.1197], ["Cl", "4e", 0.138, 0.5407, 0.2844], ["Cl", "4e", 0.2898, 0.6225, 0.71]], "relaxed_in": "r²SCAN+rVV10", "starting_structure": "a measured one from the Crystallography Open Database"}, "values": {"band_gap_eV": 3.83, "gap_type": "direct", "valence_top_at": "Γ", "conduction_bottom_at": "Γ", "least_direct_gap_eV": 3.83, "band_gap_with_spin_orbit_eV": 3.83, "least_direct_gap_with_spin_orbit_eV": 3.83}, "ground_state": {"method": "r²SCAN+rVV10", "program": "dft", "energy_above_hull_meV_per_atom": 0, "band_gap_eV": 3.09, "band_gap_with_spin_orbit_eV": 3.09, "magnetic_order": "none"}, "run_times": {"this_property": ["HSE06 single point with band energies (46 atoms, 12 k-points, bands at 7 k-points): 31 s on 32 vCPUs (AMD EPYC).", "HSE06 single point (46 atoms, 8 k-points): 13 s on 16 vCPUs (AMD EPYC).", "HSE06+SOC single point (46 atoms, 8 k-points): 5.2 min on 16 vCPUs (Intel Xeon).", "Together these used 1.7 vCPU-hours."]}}